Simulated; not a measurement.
{"formula": "RbHf2Br9", "space_group": "P2/c", "property": "dielectric response", "method": {"name": "r²SCAN perturbation theory for the field, and r²SCAN+rVV10 finite displacements for the vibrations, at 0 K", "program": "dft", "known_error": "In our tests against measurements, in r²SCAN, electronic permittivities under 5, in transition metals' compounds, were typically 10% off (4 crystals), and static ones under 20 were 4% off (85, mostly measured at room temperature)."}, "notes": ["The indices and the reflectance, at normal incidence, hold well below the gap and above the vibrations, and the polarisability is by Clausius and Mossotti's relation. A single permittivity is a mean over directions, and the single index and the reflectance follow from the mean electronic permittivity. The principal indices are listed lowest first, and the birefringence is their spread.", "Tensors have x along a and y in the plane of a and b, and a Born tensor is that of the atom at its site's listed position, with a row for each direction of the field. An element's sites are numbered in the structure's order.", "The listed frequencies are harmonic, at Γ and transverse, with each degenerate set given once. Stability away from Γ wasn't calculated.", "The values leave out spin–orbit coupling.", "The remaining notes are on the crystal's structure and ground state.", "The gap of a halide in r²SCAN+rVV10 is typically 25 to 35% too narrow, by our tests."], "values": {"static_permittivity": 7.02, "electronic_permittivity": 3.54, "ionic_permittivity": 3.48, "refractive_index": 1.88, "principal_refractive_indices": [1.862, 1.869, 1.912], "birefringence": 0.05, "reflectance_below_the_gap": 0.093, "electronic_polarisability_Å3_per_formula_unit": 42.4, "static_permittivity_tensor": [[8.18, 0, 0.92], [0, 5.62, 0], [0.92, 0, 7.26]], "electronic_permittivity_tensor": [[3.55, 0, 0.08], [0, 3.47, 0], [0.08, 0, 3.59]], "born_charges_e": [{"site": "Rb", "mean": 1.39, "tensor": [[1.53, 0, -0.05], [0, 1.22, 0], [0.11, 0, 1.43]]}, {"site": "Hf", "mean": 4.07, "tensor": [[4.14, 0.04, 0.32], [0.05, 3.83, -0.02], [0.23, 0.02, 4.23]]}, {"site": "Br1", "mean": -1.07, "tensor": [[-0.86, 0, -0.58], [0, -1.31, 0], [-0.55, 0, -1.04]]}, {"site": "Br2", "mean": -1.07, "tensor": [[-1.92, 0.62, 0.23], [0.58, -0.84, -0.12], [0.08, -0.08, -0.46]]}, {"site": "Br3", "mean": -1.03, "tensor": [[-0.7, 0.52, -0.22], [0.5, -1.59, 0.48], [-0.21, 0.53, -0.8]]}, {"site": "Br4", "mean": -1.01, "tensor": [[-0.49, -0.15, 0.26], [-0.17, -0.71, 0.6], [0.27, 0.51, -1.82]]}, {"site": "Br5", "mean": -1.12, "tensor": [[-1.36, -0.35, -0.26], [-0.36, -0.64, 0.25], [-0.15, 0.3, -1.35]]}], "infrared_active_frequencies_cm-1": [26, 33, 34, 43, 44, 48, 56, 57, 62, 63, 66, 68, 75, 82, 84, 86, 87, 94, 104, 105, 110, 129, 129, 155, 162, 164, 195, 214, 218, 221, 228, 230, 244], "permittivity_that_each_adds": [0.27, 0.13, 0.05, 0.16, 0.6, 0.72, 0.02, 0.01, 0.03, 0.0, 0.04, 0.0, 0.0, 0.0, 0.0, 0.05, 0.07, 0.17, 0.06, 0.05, 0.0, 0.0, 0.01, 0.16, 0.03, 0.23, 0.0, 0.05, 0.15, 0.24, 0.0, 0.18, 0.0], "other_optical_frequencies_cm-1": [30, 31, 31, 35, 37, 41, 45, 50, 51, 55, 55, 60, 61, 69, 69, 81, 83, 85, 87, 88, 100, 104, 104, 110, 130, 131, 161, 163, 169, 195, 214, 220, 224, 229, 239, 242], "highest_polar_longitudinal_frequency_cm-1": 251}, "structure": {"cell": {"a": 9.884, "b": 6.639, "c": 12.816, "beta": 112.66}, "sites": [["Rb", "2e", 0, 0.0885, 0.25], ["Hf", "4g", 0.3222, 0.2433, 0.6315], ["Br", "2f", 0.5, 0.4535, 0.25], ["Br", "4g", 0.1034, 0.3977, 0.6552], ["Br", "4g", 0.2001, 0.0884, 0.0548], ["Br", "4g", 0.2904, 0.4007, 0.4469], ["Br", "4g", 0.4124, 0.0873, 0.8464]], "relaxed_in": "r²SCAN+rVV10", "starting_structure": "a calculated one from the Materials Project"}, "ground_state": {"method": "r²SCAN+rVV10", "program": "dft", "energy_above_hull_meV_per_atom": 3, "magnetic_order": "none"}, "notes_on_the_results": {"notes": ["Of the 3.48 that the ions add to the mean permittivity, 0.72 comes from the vibration at 48 cm⁻¹ (kinetic energy 76% Rb and 20% Br) and 0.60 from that at 44 cm⁻¹ (89% Rb). The lowest vibration that adds 0.1 or more is at 26 cm⁻¹ (67% Br and 25% Hf), and adds 0.27. The polar vibrations' mean frequency, weighted by what each adds and taken over inverse squares, is 50 cm⁻¹.", "The lowest optical vibration's kinetic energy is 67% Br and 25% Hf, and the highest one's 69% Br and 31% Hf.", "The structure's symmetry forbids piezoelectricity."]}, "run_times": {"this_property": ["r²SCAN+rVV10 finite-difference Γ-point phonons with their ground state (24 atoms, 12 k-points): 5.6 min on 16 vCPUs (Intel Xeon).", "r²SCAN DFPT permittivity and Born charges with their ground state (24 atoms, 12 k-points, further k-points of its own for the field's response): 36 s on 16 vCPUs (AMD EPYC).", "Together these used 99 vCPU-minutes."]}}